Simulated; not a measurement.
{"formula": "La4AgZn3", "space_group": "P4/mmm", "property": "electric field gradients and quadrupole couplings", "method": {"name": "r²SCAN", "program": "dft", "known_error": "In our tests on 74 crystals, none a known magnet or with a U, 83 quadrupole couplings lay typically 10% from the measured ones, but small ones can be far off, and in four salts with nearly degenerate d orbitals Fe's Mössbauer splittings were mostly 1.6 to 3 times too large."}, "notes": ["The gradients are for atoms at rest. Vzz is the tensor's principal value of largest size. A coupling is the size of eQVzz/h, for the isotope's tabulated quadrupole moment Q (Stone, IAEA, INDC(NDS)-0833, 2021). A site's number counts its element's sites in the structure's order.", "The gradients are those of the magnetic state, whose order, uneven filling of the orbitals or slight distortion can give a site a gradient or an asymmetry that the structure's symmetry forbids. Where it makes a site's atoms differ, the largest is given. An NQR line leaves out the hyperfine field of that order, which would split it."], "caution": "Some of these results are doubtful; see the notes after them.", "structure": {"cell": {"a": 3.77, "c": 15.061}, "sites": [["La", "2g", 0, 0, 0.1306], ["La", "2g", 0, 0, 0.3764], ["Ag", "1c", 0.5, 0.5, 0], ["Zn", "1d", 0.5, 0.5, 0.5], ["Zn", "2h", 0.5, 0.5, 0.2537]], "relaxed_in": "r²SCAN", "starting_structure": "a calculated one from the Alexandria database"}, "values": {"sites": {"La1": {"Vzz_1e21_V_per_m2": -1.18, "asymmetry": 0.0, "Vzz_axis": "along c", "isotope": "139La", "quadrupole_coupling_size_MHz": 5.86, "highest_NQR_line_MHz": 1.26}, "La2": {"Vzz_1e21_V_per_m2": 3.09, "asymmetry": 0.0, "Vzz_axis": "along c", "isotope": "139La", "quadrupole_coupling_size_MHz": 15.4, "highest_NQR_line_MHz": 3.3}, "Ag": {"Vzz_1e21_V_per_m2": -0.81, "asymmetry": 0.0}, "Zn1": {"Vzz_1e21_V_per_m2": 0.33, "asymmetry": 0.0, "isotope": "67Zn", "quadrupole_coupling_size_MHz": 0.982, "highest_NQR_line_MHz": 0.295}, "Zn2": {"Vzz_1e21_V_per_m2": 0.47, "asymmetry": 0.0, "isotope": "67Zn", "quadrupole_coupling_size_MHz": 1.4, "highest_NQR_line_MHz": 0.42}}}, "ground_state": {"method": "r²SCAN", "program": "dft", "energy_above_hull_meV_per_atom": 0, "magnetic_order": "ferromagnetic", "kind_of_order_is_decided_in_this_method": false}, "notes_on_the_results": {"notes": ["At La1, a coarser mesh of k-points changes the gradient by 7%.", "At Ag, Zn1 and Zn2, a coarser mesh of k-points may change the gradient by up to a quarter, or by 0.04 × 10²¹ V/m² where it is small.", "The remaining notes are on the crystal's structure and ground state.", "The magnetic order is undecided, since the lowest states are too close to rank with confidence. DFT often gives a metal weak moments that the real one lacks, so this one's may not be real."]}, "run_times": {"this_property": ["r²SCAN single point with electric field gradients, 2 runs (8 atoms, spin-polarised): 41 s (864 k-points) and 81 s (1,936 k-points) on 16 vCPUs (AMD EPYC)."]}}